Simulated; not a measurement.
{"formula": "Sr2Pd4SnGe3", "space_group": "P-4m2", "property": "Bader charges", "method": {"name": "r²SCAN, with Bader's analysis of the density", "program": "our DFT code", "known_error": "In our tests on over 100 crystals, our DFT code's and VASP's mean charges of an element differed by 0.01 e in the median, and by about 0.3 e at most, in perchlorates, where our DFT code's match a calculation with all the electrons."}, "notes": ["Sites are numbered by element in the order of the structure's list, and are given only where an element's atoms differ by 0.05 e or more.", "A Bader charge is not an oxidation state: in a salt it's usually smaller, and in an alloy it also counts how the atoms share the space.", "Our own script averages the atoms' charges, and gives any maximum of the density on a bond between two like atoms of a non-metal or metalloid to those atoms.", "Electrons between the atoms, as in an electride, count as an atom's unless the density has a maximum there.", "The values leave out spin–orbit coupling."], "values": {"mean_charges_e": {"Sr": 1.42, "Pd": -0.73, "Sn": 0.28, "Ge": -0.07}, "charges_of_unlike_sites_e": {"Pd1": -0.59, "Pd2": -0.59, "Pd3": -0.86, "Ge1": -0.14, "Ge2": -0.03}, "mean_basin_volumes_Å3": {"Sr": 18.4, "Pd": 22.0, "Sn": 22.1, "Ge": 19.6}}, "structure": {"cell": {"a": 4.424, "c": 10.512}, "sites": [["Sr", "2g", 0, 0.5, 0.2436], ["Pd", "1a", 0, 0, 0], ["Pd", "1b", 0.5, 0.5, 0], ["Pd", "2g", 0, 0.5, 0.642], ["Sn", "1c", 0.5, 0.5, 0.5], ["Ge", "1d", 0, 0, 0.5], ["Ge", "2g", 0, 0.5, 0.8825]], "relaxed_in": "r²SCAN", "starting_structure": "a calculated one from the Alexandria database"}, "ground_state": {"method": "r²SCAN", "program": "our DFT code", "energy_above_hull_meV_per_atom": 22, "magnetic_order": "none"}, "run_times": {"this_property": ["Our DFT code, r²SCAN single point with Bader charges (10 atoms, 432 k-points): 48 s on 4 vCPUs (AMD EPYC)."]}}